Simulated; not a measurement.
{"formula": "Cs2NpF7", "space_group": "C2/c", "property": "relaxed structure and formation energy", "method": {"name": "r²SCAN+U (U = 1 eV on Np)", "program": "dft", "known_error": "On 18 oxides and halides of Np and Pu in our tests, each left out of the fit of its elements' energies, it missed measured formation enthalpies by 0.04 eV per atom on average, but, partly against estimated enthalpies, it put some halides 0.05 to 0.27 too low."}, "notes": ["The values with spin–orbit coupling rest on a further run, with no atom moved and the spins started along c. All the others leave it out.", "The hull is built from a list of measured and predicted phases of these elements, in the same method. Most of those were relaxed by a learned potential and then loosely by DFT, which in a few left the potential's cell as it was.", "The energies of the metals with a U, and of O₂, F₂ and Cl₂, each have a shift that is fitted to measured formation enthalpies.", "In our tests on halides, partly against estimated enthalpies, the method favoured trivalent Np too much, by up to 0.25 eV per atom, which bears on the energy above the hull.", "A label such as F1 counts that element's sites, in the structure's order.", "The formation energy is relative to bcc Cs, Np's fitted energy and F₂'s fitted energy.", "Our list of phases has no other structure of this formula, so none was compared.", "The moments on neptunium are the spins alone, without the orbital moment, which opposes the spin and is usually as large or larger. The real moments on neptunium, and their order, may be quite different, or they may vanish.", "Neptunium has no stable isotope, so this crystal is radioactive.", "The formation energy isn't corrected for spin–orbit coupling.", "In our tests on NpO₂ and PuO₂, the gap in r²SCAN+U was 0.9 to 1.4 eV too narrow (against the measured gaps in McCleskey et al., J. Appl. Phys. 113, 013515, 2013).", "With spin–orbit coupling a gap in r²SCAN+U is usually too narrow, so it needn't be nearer the real one than the gap without.", "r²SCAN+U can choose the wrong magnetic order, or give one to a crystal that really has none."], "caution": "Some of these results are doubtful; see the notes after them.", "values": {"formation_energy_eV_per_atom": -3.413, "energy_above_hull_meV_per_atom": 0, "band_gap_eV": 1.65, "gap_is_direct": true, "least_direct_gap_eV": 1.65, "density_g_per_cm3": 5.69, "volume_Å3_per_atom": 18.56, "magnetic_order": "ferromagnetic", "kind_of_order_is_decided_in_this_method": false, "net_moment_μB_per_formula_unit": 2.0, "band_gap_with_spin_orbit_eV": 1.41, "dimensions_of_bonding": 3, "is_polar": false, "nearest_neighbours_Å": {"Np–F": 2.11, "Cs–F": 2.95}, "neighbours": {"Cs": "10 F at 2.95 to 3.32 Å", "Np": "7 F (2 at 2.11, 2 at 2.14 and 3 at 2.19 Å) [2 more F at 2.81 Å]", "F1": "1 Np at 2.19 Å and 4 Cs (2 at 2.99 and 2 at 3.32 Å)", "F2": "1 Np at 2.19 Å and 3 Cs (1 at 3.15, 1 at 3.18 and 1 at 3.21 Å)", "F3": "1 Np at 2.14 Å and 2 Cs at 2.95 and 3.29 Å", "F4": "1 Np at 2.11 Å and 3 Cs (1 at 3.05 and 2 at 3.09 Å)"}, "lowest_mixture_of_other_formulas": [{"formula": "CsNpF6", "space_group": "R-3", "share_of_atoms": 0.8, "formation_energy_eV_per_atom": -3.491, "structure_is_by_analogy": true}, {"formula": "CsF", "space_group": "Fm-3m", "share_of_atoms": 0.2, "formation_energy_eV_per_atom": -2.867, "structure_is_from": "the Materials Project"}], "energy_above_that_mixture_meV_per_atom": -47}, "structure": {"cell": {"a": 15.191, "b": 7.294, "c": 8.553, "beta": 128.41}, "sites": [["Cs", "8f", 0.1695, 0.0145, 0.2218], ["Np", "4e", 0, 0.547, 0.25], ["F", "4e", 0, 0.8477, 0.25], ["F", "8f", 0.1036, 0.3065, 0.415], ["F", "8f", 0.0707, 0.3783, 0.0495], ["F", "8f", 0.1607, 0.3802, 0.8424]], "relaxed_in": "r²SCAN+U (U = 1 eV on Np)", "before_relaxation": {"source": "a calculated one from the Alexandria database", "space_group": "C2/c", "cell": {"a": 15.164, "b": 7.356, "c": 10.95, "beta": 133.46}, "sites": [["Cs", "8f", 0.1641, 0.0873, 0.2579], ["Np", "4e", 0, 0.5565, 0.25], ["F", "4e", 0, 0.8517, 0.25], ["F", "8f", 0.0807, 0.3126, 0.4098], ["F", "8f", 0.1056, 0.3556, 0.0047], ["F", "8f", 0.157, 0.4447, 0.7937]]}}, "notes_on_the_results": {"notes": ["DFT reaches this structure both by itself and after a learned potential has taken the relaxation's first steps. No distortion of lower symmetry was looked for, except any that an order of spins or orbitals brings, so the crystal may be unstable against one.", "The lowest orders that were compared lie within 1 meV per magnetic atom of each other, so in this method the crystal would order only below about 10 K, if at all, unless other pairs of spins couple more strongly.", "The crystal's relaxation moved far from the starting structure.", "The magnetic order is undecided, since the lowest states are too close to rank with confidence.", "The gap depends on the order: in r²SCAN+U and on the same k-points, another state, with opposed spins and no net moment, has a gap that is 0.11 eV wider.", "Occupations of the f shells' natural orbitals, out of 1 for each spin, with U = 1 eV on Np: Np, majority 0.99 × 2, 0.21, 0.17, 0.13, 0.11, 0.10 and minority 0.13 × 2, 0.11, 0.09 × 2, 0.06, 0.05. These 5f orbitals are found without spin–orbit coupling, which would mix them, so the real states are combinations of them.", "The electrons with a U may settle in several states, and this is the lowest that a search found in this cell.", "The band gap is direct, at the zone-boundary point k = (0.5, 0.5, 0). Both edges of the gap belong to the majority spin. The valence bands are as high at Γ, to within 0.01 eV. The conduction bands are as low at a point near k = (0, 0.65, 0), to within 0.01 eV. Here k is in the reciprocal axes of the conventional cell."]}, "run_times": {"relaxation_and_ground_state": ["The learned potential PET-OMat, first guess at the structure, which DFT may not use (20 atoms): 16 s on 4 vCPUs (Intel Xeon).", "r²SCAN+U single point, 10 runs (20 atoms): from 33 s (24 k-points, light settings) to 5.8 min (24 k-points, spin-polarised) on 4 vCPUs (Intel Xeon), summing to 22 min.", "r²SCAN+U single point, 21 runs (spin-polarised): from 17 s (20 atoms, 36 k-points, light settings) to 3.2 min (20 atoms, 120 k-points) on 16 vCPUs (Intel Xeon), summing to 21 min.", "r²SCAN+U search for the lowest filling of the orbitals, 3 runs (20 atoms, 2×2×2 k-mesh, spin-polarised, light settings): 35 s to 13 min each on 4 vCPUs (Intel Xeon), summing to 20 min.", "r²SCAN+U relaxation, 4 runs (20 atoms, spin-polarised): from 30 s (24 k-points, 2 steps) to 10 min (24 k-points, 31 steps) on 16 vCPUs (Intel Xeon), summing to 16 min.", "r²SCAN+U single point with band energies, 4 runs (20 atoms, spin-polarised): from 29 s (24 k-points, bands at 15 k-points) to 85 s (120 k-points, bands at 15 k-points) on 16 vCPUs (Intel Xeon), summing to 4.3 min.", "r²SCAN+U+SOC single point with band energies, 2 runs (20 atoms, 24 k-points): 2.7 min (bands at 15 k-points) and 22 min (with a search for the band edges over many further k-points) on 16 vCPUs (Intel Xeon).", "Together these used 21 vCPU-hours."]}}